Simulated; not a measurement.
{"material": "amorphous SiO₂/largely crystalline HfO₂ with an oxide layer of Pm", "family": "dipole layers between amorphous silica and largely crystalline hafnia", "design": {"dopant": "Pm", "codopant": null, "share": 50}, "added_cations_1e14_per_cm2": {"Pm": 7.26}, "method": "Learned potentials made this structure. NEP89 quenched the two films, and PET-MAD relaxed them, and then, with every mass set to 25 u, melted the middle of the stack at 5000 K, held it at 3200 K for 4.5 ps, cooled it to 1400 K in 9 ps and then to 100 K, and relaxed it. r²SCAN in our DFT code at 500 eV (PAW, Γ point, dipole correction) then relaxed it for up to 12 steps, towards 0.12 eV/Å. Atoms tagged 0 stayed where the potentials put them, and those tagged 2 moved as one body. The undoped stacks' and crystalline oxides' values were calculated beforehand in our DFT code, with the same PAW files. A threshold shift is the vacuum step of a blank, which is the same stack with a layer of HfO₂, less this stack's. The learned potential is poor for open 4f shells, so it melted La in place of Pm, and only the DFT relaxation tells the two apart. There Pm is trivalent, with its 4f electrons held in the core, so their levels are left out of the gap.", "check_against_measurements": "This method missed its check: for six elements, differences between mean shifts were 0.32 V off, where 0.25 was allowed and predicting no change gives 0.44. That supports a large change's direction, and not its size. The other quantities are unchecked. No measured shift was compared for Pm.", "limits": "There is no silicon channel, gate metal or fixed charge, and the layer was put at the interface by hand. The potentials have no explicit long-range electrostatics. PET-MAD's energies favour large dipoles more than r²SCAN's do, so it probably exaggerates differences between layers. The slab's free faces can set its gap. The melt's height is fixed by an assumed volume for each oxide, which the added thickness mostly repeats.", "note": "This is one small glass. Its step scatters from glass to glass by 0.6 to 1.2 V, depending on the layer, so only the mean of many is a prediction. A state's shares are as our DFT code divides it among the atoms, and another division would give other shares.", "caution": "Some of these results are doubtful; see the notes after them.", "zero_of_the_shifts": "The blank only adds HfO₂ to HfO₂, which should shift nothing, yet its vacuum step lies 0.26 ± 0.05 V from that of the stack with no layer, for an unknown cause. So the zero of these shifts is unsure by about that much, and those from the blank were mostly more negative than the measured ones.", "threshold_shift_of_all_cells_V": {"mean": -0.532, "standard_error": 0.08, "cells": 127, "mean_from_the_stack_with_no_layer": -0.267}, "r2SCAN": {"vacuum_step_hafnia_less_silica_eV": 0.079, "slab_gap_eV": 3.703, "highest_filled_state_shares": {"O": 0.95, "Si": 0.0, "Hf": 0.02, "Pm": 0.03}, "lowest_empty_state_shares": {"O": 0.66, "Si": 0.19, "Hf": 0.01, "Pm": 0.14}, "threshold_shift_V": -1.664, "largest_force_left_eV_per_angstrom": 0.099, "dopants": {"Pm": {"effective_coordination_number": 5.32, "oxygen_bond_angstrom": 2.357, "share_of_its_oxygens_on_Si": 0.53, "share_of_its_oxygens_on_Hf": 0.56}}, "Si_O_Si_bridges": 42, "oxygens_on_one_Si": 13, "O_O_bonds": 0}, "structure_from_the_learned_potentials": {"cell_angstrom": [10.5, 10.5, 29.0], "elements": "O O Si O O O O Si O O O Si O O O Si O Si Si O O O O O O O Si O Si Si O O O Si O O Si O Si O Si O O O O Si O O Si O Si O O O O Si O O Si O O Si Si O O Si Si O Si Si O O O Hf O Hf O Hf Hf Hf Hf Hf O O O O O Hf O O O O O O O Hf O Hf O Hf O Hf O O Hf O Hf O Hf O O O Hf O O O O Hf O O O O O Hf O Hf Hf O O O Hf O Hf O O O O Hf O Hf O O O O O O O Pm Pm O O Pm Pm Pm Pm Pm O O O O O O Pm O", "tags": "01110110011110011111010011011001010100000110011000001100011110110000110111122212122222121112121122212221112212111122212212121121121111112222212111111111111111111111", "positions_angstrom": [[8.967, 6.445, 8.108], [9.652, 1.344, 13.098], [1.098, 4.027, 11.999], [4.993, 6.853, 9.607], [9.405, 0.626, 7.994], [1.649, 8.195, 11.711], [9.154, 4.907, 10.196], [9.169, 3.607, 6.239], [5.308, 5.463, 5.28], [1.252, 5.636, 11.604], [0.453, 9.978, 14.292], [5.176, 9.844, 12.369], [1.339, 4.477, 15.543], [7.286, 8.563, 7.872], [1.901, 3.538, 7.521], [10.448, 1.258, 11.695], [9.346, 0.755, 10.636], [2.058, 4.366, 8.927], [8.823, 10.498, 9.336], [2.812, 9.668, 9.758], [4.008, 9.13, 7.361], [3.709, 4.652, 9.059], [6.119, 5.39, 7.713], [0.86, 5.498, 8.782], [5.401, 0.622, 11.328], [6.223, 2.624, 10.113], [3.455, 10.267, 8.356], [5.286, 3.779, 12.92], [2.309, 9.606, 11.323], [6.698, 5.622, 6.161], [3.082, 10.198, 5.199], [1.317, 0.416, 11.544], [2.336, 0.606, 7.532], [10.04, 0.788, 14.607], [7.866, 4.524, 5.814], [0.036, 2.853, 11.382], [9.377, 0.523, 6.367], [7.292, 7.122, 5.806], [1.704, 3.716, 5.918], [3.676, 7.601, 5.065], [1.979, 0.696, 5.938], [1.35, 6.536, 14.015], [5.66, 8.531, 11.542], [3.804, 6.419, 7.245], [4.608, 0.813, 8.879], [6.092, 7.201, 10.76], [7.209, 0.175, 9.384], [8.884, 2.026, 5.915], [8.414, 7.812, 8.782], [9.402, 3.874, 7.824], [4.685, 5.792, 8.436], [0.396, 0.261, 5.79], [1.998, 3.618, 10.375], [2.276, 3.345, 12.958], [2.661, 4.949, 5.356], [9.754, 5.168, 8.729], [0.123, 4.007, 5.557], [3.524, 9.809, 12.392], [5.897, 5.239, 13.295], [5.191, 6.022, 14.497], [7.548, 7.343, 10.098], [7.172, 8.71, 6.238], [0.812, 6.991, 12.44], [6.049, 5.945, 11.795], [8.358, 9.813, 5.869], [4.127, 9.036, 5.744], [3.829, 6.07, 5.662], [2.122, 2.226, 5.362], [0.316, 5.284, 14.564], [5.951, 1.066, 9.834], [5.762, 9.239, 5.572], [9.396, 8.968, 9.32], [8.715, 4.524, 18.075], [7.283, 2.988, 18.425], [4.028, 3.771, 16.048], [3.864, 9.376, 22.4], [0.363, 5.495, 23.88], [2.111, 1.54, 23.503], [3.89, 8.307, 18.61], [7.36, 4.132, 22.41], [5.609, 5.713, 19.776], [2.113, 6.792, 23.508], [9.102, 5.542, 21.928], [7.364, 7.94, 23.935], [9.1, 0.292, 21.917], [0.362, 7.938, 23.93], [3.889, 9.64, 20.258], [0.362, 4.129, 22.405], [9.024, 9.609, 18.3], [0.381, 4.679, 20.159], [7.267, 1.623, 19.99], [5.615, 8.262, 22.119], [2.452, 4.622, 18.094], [2.111, 5.541, 21.924], [3.743, 1.678, 19.679], [0.365, 8.544, 18.41], [7.36, 2.687, 23.932], [7.362, 9.378, 22.4], [9.109, 3.016, 22.116], [8.988, 5.537, 19.813], [9.111, 8.262, 22.116], [0.361, 9.377, 22.401], [7.356, 0.245, 23.874], [7.209, 3.038, 16.283], [7.315, 8.316, 18.479], [0.378, 9.634, 20.257], [9.108, 1.541, 23.502], [5.61, 3.015, 22.118], [2.087, 0.531, 19.845], [5.613, 5.544, 21.926], [5.604, 1.756, 17.975], [7.324, 9.628, 20.249], [2.603, 2.699, 15.164], [7.449, 4.946, 13.689], [3.864, 0.242, 23.873], [2.114, 3.012, 22.113], [0.362, 2.685, 23.925], [9.067, 0.534, 19.721], [5.609, 0.292, 21.914], [3.862, 7.937, 23.93], [7.306, 4.292, 20.261], [2.112, 8.262, 22.116], [7.336, 6.838, 19.889], [5.614, 6.791, 23.513], [3.566, 8.18, 16.564], [3.936, 3.155, 18.192], [5.61, 1.538, 23.503], [7.72, 7.695, 16.619], [3.899, 4.307, 20.206], [0.354, 0.244, 23.873], [5.58, 0.485, 19.736], [2.435, 2.08, 17.183], [2.273, 5.619, 19.822], [1.965, 7.268, 18.71], [9.812, 7.392, 12.724], [0.475, 1.651, 19.605], [7.359, 5.495, 23.89], [9.111, 6.792, 23.512], [3.859, 2.684, 23.932], [3.862, 4.129, 22.407], [2.109, 0.29, 21.92], [3.737, 1.16, 14.838], [3.862, 5.494, 23.882], [9.666, 7.076, 18.852], [3.938, 6.867, 20.118], [5.645, 9.592, 18.244], [0.525, 8.477, 16.46], [3.271, 6.02, 15.945], [2.312, 9.932, 15.785], [9.569, 5.846, 15.372], [10.406, 4.381, 13.253], [7.306, 5.386, 16.104], [4.075, 2.85, 11.375], [9.302, 8.304, 14.926], [6.309, 1.091, 15.599], [8.206, 3.81, 11.767], [5.653, 4.398, 18.2], [5.911, 10.123, 13.732], [2.185, 9.844, 18.23], [8.639, 0.332, 15.265], [0.551, 1.811, 15.395], [5.492, 7.042, 18.164], [0.268, 3.117, 17.684], [8.913, 1.812, 18.117]]}, "structure_after_r2SCAN": {"cell_angstrom": [10.5, 10.5, 29.0], "elements": "O O Si O O O O Si O O O Si O O O Si O Si Si O O O O O O O Si O Si Si O O O Si O O Si O Si O Si O O O O Si O O Si O Si O O O O Si O O Si O O Si Si O O Si Si O Si Si O O O Hf O Hf O Hf Hf Hf Hf Hf O O O O O Hf O O O O O O O Hf O Hf O Hf O Hf O O Hf O Hf O Hf O O O Hf O O O O Hf O O O O O Hf O Hf Hf O O O Hf O Hf O O O O Hf O Hf O O O O O O O Pm Pm O O Pm Pm Pm Pm Pm O O O O O O Pm O", "tags": "01110110011110011111010011011001010100000110011000001100011110110000110111122212122222121112121122212221112212111122212212121121121111112222212111111111111111111111", "positions_angstrom": [[8.967, 6.445, 8.108], [9.662, 1.426, 13.032], [1.114, 3.838, 11.814], [4.983, 6.91, 9.535], [9.405, 0.626, 7.994], [1.748, 8.026, 11.562], [9.163, 4.873, 10.18], [9.169, 3.607, 6.239], [5.308, 5.463, 5.28], [1.369, 5.45, 11.432], [0.372, 9.844, 13.89], [5.102, 9.862, 12.298], [1.242, 4.26, 15.323], [7.286, 8.563, 7.872], [1.901, 3.538, 7.521], [10.416, 1.154, 11.623], [9.209, 0.663, 10.674], [2.054, 4.369, 8.906], [8.784, 10.464, 9.309], [2.831, 9.615, 9.713], [4.008, 9.13, 7.361], [3.708, 4.66, 9.076], [6.119, 5.39, 7.713], [0.86, 5.498, 8.782], [5.289, 0.689, 11.309], [6.299, 2.593, 10.09], [3.455, 10.267, 8.356], [5.09, 3.849, 12.636], [2.279, 9.504, 11.247], [6.698, 5.622, 6.161], [3.082, 10.198, 5.199], [1.236, 0.264, 11.396], [2.336, 0.606, 7.532], [10.006, 0.608, 14.445], [7.866, 4.524, 5.814], [0.03, 2.704, 11.149], [9.377, 0.523, 6.367], [7.292, 7.122, 5.806], [1.704, 3.716, 5.918], [3.676, 7.601, 5.065], [1.979, 0.696, 5.938], [1.407, 6.322, 13.8], [5.62, 8.654, 11.36], [3.804, 6.419, 7.245], [4.608, 0.813, 8.879], [6.066, 7.275, 10.691], [7.166, 0.122, 9.35], [8.884, 2.026, 5.915], [8.414, 7.812, 8.782], [9.402, 3.874, 7.824], [4.685, 5.792, 8.436], [0.396, 0.261, 5.79], [2.0, 3.452, 10.234], [2.246, 3.062, 12.761], [2.661, 4.949, 5.356], [9.754, 5.168, 8.729], [0.123, 4.007, 5.557], [3.449, 9.747, 12.367], [5.894, 5.163, 13.078], [5.327, 5.87, 14.396], [7.548, 7.381, 10.09], [7.172, 8.71, 6.238], [0.883, 6.807, 12.233], [5.981, 6.082, 11.744], [8.358, 9.813, 5.869], [4.127, 9.036, 5.744], [3.829, 6.07, 5.662], [2.122, 2.226, 5.362], [0.293, 5.122, 14.331], [5.955, 1.053, 9.828], [5.762, 9.239, 5.572], [9.418, 8.96, 9.273], [8.766, 4.494, 17.57], [7.35, 2.935, 17.967], [4.004, 3.548, 15.659], [3.924, 9.288, 21.871], [0.423, 5.406, 23.35], [2.172, 1.451, 22.974], [3.914, 8.234, 18.087], [7.42, 4.044, 21.881], [5.679, 5.694, 19.278], [2.173, 6.703, 22.979], [9.163, 5.454, 21.399], [7.425, 7.851, 23.405], [9.16, 0.203, 21.387], [0.422, 7.849, 23.401], [3.95, 9.574, 19.687], [0.422, 4.04, 21.876], [9.072, 9.616, 17.782], [0.444, 4.62, 19.541], [7.332, 1.548, 19.515], [5.675, 8.173, 21.59], [2.704, 4.818, 17.56], [2.171, 5.453, 21.395], [3.841, 1.623, 19.319], [0.376, 8.528, 17.911], [7.42, 2.598, 23.403], [7.422, 9.289, 21.871], [9.169, 2.927, 21.587], [9.029, 5.511, 19.301], [9.172, 8.173, 21.587], [0.421, 9.288, 21.872], [7.417, 0.156, 23.345], [7.233, 2.851, 15.866], [7.413, 8.239, 17.991], [0.45, 9.602, 19.728], [9.168, 1.453, 22.973], [5.671, 2.927, 21.589], [2.163, 0.518, 19.254], [5.674, 5.455, 21.397], [5.618, 1.775, 17.606], [7.356, 9.537, 19.733], [2.536, 2.423, 15.02], [7.433, 4.722, 13.372], [3.924, 0.154, 23.344], [2.174, 2.924, 21.584], [0.423, 2.597, 23.396], [9.14, 0.488, 19.244], [5.67, 0.204, 21.385], [3.923, 7.848, 23.401], [7.374, 4.232, 19.75], [2.173, 8.174, 21.587], [7.397, 6.776, 19.445], [5.674, 6.702, 22.983], [3.528, 7.884, 16.099], [4.02, 3.144, 17.831], [5.67, 1.449, 22.974], [7.741, 7.558, 16.142], [3.963, 4.253, 19.698], [0.414, 0.156, 23.344], [5.642, 0.415, 19.244], [2.378, 2.141, 17.119], [2.334, 5.634, 19.324], [1.948, 7.338, 18.404], [9.886, 7.224, 12.462], [0.506, 1.618, 19.233], [7.419, 5.407, 23.361], [9.171, 6.704, 22.983], [3.919, 2.596, 23.403], [3.922, 4.04, 21.878], [2.169, 0.201, 21.391], [3.628, 0.857, 14.838], [3.922, 5.406, 23.353], [9.617, 7.106, 18.365], [3.995, 6.82, 19.616], [5.788, 9.661, 17.587], [0.514, 8.258, 15.98], [3.265, 5.742, 15.484], [2.298, 9.541, 15.229], [9.523, 5.759, 15.012], [10.408, 4.232, 13.003], [7.346, 5.225, 15.723], [4.034, 2.813, 11.168], [9.295, 8.139, 14.566], [6.37, 0.751, 15.558], [8.306, 3.572, 11.653], [5.768, 4.43, 17.662], [5.855, 10.058, 13.648], [2.223, 9.821, 17.599], [8.599, 0.058, 15.0], [0.543, 1.512, 15.323], [5.596, 7.108, 17.768], [0.286, 3.105, 17.445], [8.998, 1.801, 17.682]]}, "notes_on_the_results": {"known_limit": "Where our DFT code holds a lanthanide's 4f shell in the core, it uses pslibrary's PAW files with an added f projector. That projector was set by agreement with VASP, so a repeat in VASP isn't wholly independent. "}, "run_times": ["melt and quench of 2 cells with the learned potential PET-MAD, 64 runs (164 atoms): 2,072 to 5,028 s each on 4 vCPUs (AMD EPYC, Intel Xeon).", "r²SCAN relaxation in our DFT code, 128 runs (164 atoms): 156 to 1,005 s each on 16 vCPUs (AMD EPYC, Intel Xeon).", "HSE06 single point in our DFT code, 4 runs (164 atoms): 430 to 716 s each on 16 vCPUs (AMD EPYC, Intel Xeon)."]}